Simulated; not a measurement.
{"formula": "CoNiP2", "space_group": "Pmc2_1", "property": "magnetic moments under pressure", "method": {"name": "r²SCAN, from cells of slightly less and more volume with the shape and atoms relaxed, at 0 K", "program": "dft", "known_error": "In our tests of r²SCAN on three strongly magnetic metals, the net moment's fall with pressure was within 12% of the measured one in two of them, but three times too small in YFe₂, and in 29 crystals whose d ln m/d ln V was 1 or more, another meta-GGA found no magnetic order in half, and typically differed by a factor of two in the rest."}, "notes": ["The remaining notes are on the crystal's structure and ground state.", "r²SCAN puts the magnetic metals Cr, Fe and Co too low in energy beside many of their compounds, so one that has been made can seem unstable, most of all where that element is among its competing phases."], "caution": "The crystal's structure or ground state is in some doubt; see the notes after the results.", "values": {"log_moment_slope_with_log_volume": 2.78, "hydrostatic_bulk_modulus_GPa": 166}, "structure": {"cell": {"a": 3.326, "b": 5.738, "c": 4.956}, "sites": [["Co", "2a", 0, 0.037, 0], ["Ni", "2b", 0.5, 0.4655, 0.0094], ["P", "2a", 0, 0.3247, 0.3], ["P", "2b", 0.5, 0.1635, 0.7126]], "relaxed_in": "r²SCAN", "starting_structure": "a guess, made by putting other elements into another crystal's structure, and relaxing or resizing it with learned potentials"}, "ground_state": {"method": "r²SCAN", "program": "dft", "energy_above_hull_meV_per_atom": 90, "magnetic_order": "antiferromagnetic"}, "notes_on_the_results": {"notes": ["With 2% less and more volume (steps of 0.02 in ln V), and the shape and atoms relaxed, in the same magnetic order, the pressure changes by +3.45 and −3.18 GPa, which is a bulk modulus of 166 GPa. Each 1% of volume changes a by 0.41%, b by 0.42% and c by 0.17%.", "The integral of the spin density's size, which is 0.11 μB per atom, changes by −5.06% when squeezed and by +6.06% when stretched, so d ln m/d ln V is 2.78.", "The remaining notes are on the crystal's structure and ground state.", "DFT often gives a metal weak moments that the real one lacks, so this one's may not be real."]}, "run_times": {"this_property": ["r²SCAN relaxation in a fixed cell, 6 runs (16 atoms, 504 k-points, spin-polarised): from 35 s (1 step) to 2.7 min (5 steps) on 16 vCPUs, summing to 8.4 min."]}}